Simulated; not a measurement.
{"formula": "AgZn2AlSe4", "space_group": "I-42m", "property": "effective masses", "method": {"name": "r²SCAN without spin–orbit coupling or phonons, as the bare bands' conductivity masses, averaged over each edge's carriers at 300 K", "program": "The DFT code and BoltzTraP2 26.3.1", "known_error": "In our tests against HSE06 with spin–orbit coupling, r²SCAN's mean masses were 8% off for the electrons of 12 semiconductors and 13% off for the holes of nine, which were mostly too light."}, "notes": ["A carrier's mass is the harmonic mean over directions.", "The distance to the next band is the least at one k-point, among the states within 0.1 eV of the edge.", "The remaining notes are on the crystal's structure and ground state.", "r²SCAN puts Cu's and Ag's filled d levels too high, so such a compound's gap is typically 0.6 to 1.1 eV too narrow, and can close."], "values": {"electron_mass_mₑ": 0.15, "electron_masses_by_direction_mₑ": {"in the ab plane": 0.15, "along c": 0.15}, "electron_density_of_states_mass_mₑ": 0.15, "effective_density_of_conduction_states_at_300_K_per_cm3": 1.4e+18, "conduction_bottom_at": "Γ", "distance_to_the_next_conduction_band_eV": 1.34, "hole_mass_mₑ": 0.93, "hole_masses_by_direction_mₑ": {"in the ab plane": 1.0, "along c": 0.78}, "hole_density_of_states_mass_mₑ": 1.2, "effective_density_of_valence_states_at_300_K_per_cm3": 3.1e+19, "valence_top_at": "Γ", "distance_to_the_next_valence_band_eV": 0.04}, "structure": {"cell": {"a": 5.814, "c": 11.204}, "sites": [["Ag", "2a", 0, 0, 0], ["Zn", "4d", 0, 0.5, 0.25], ["Al", "2b", 0, 0, 0.5], ["Se", "8i", 0.2328, 0.2328, 0.3714]], "relaxed_in": "r²SCAN", "starting_structure": "a calculated one, made by putting other elements into a structure from the Materials Project or the Crystallography Open Database and relaxing it with the learned potential PET-OMat"}, "ground_state": {"method": "r²SCAN", "program": "dft", "energy_above_hull_meV_per_atom": 10, "magnetic_order": "none"}, "run_times": {"this_property": ["r²SCAN single point with band energies (8 atoms, 75 k-points, bands at 30 k-points): 14 s on 4 vCPUs (Intel Xeon).", "r²SCAN single point with band energies, 5 runs (8 atoms, 75 k-points): from 9 s (bands at 171 k-points) to 19 s (bands at 320 k-points) on 16 vCPUs (AMD EPYC), summing to 63 s.", "BoltzTraP2, band interpolation and Boltzmann transport (8 atoms, 4 bands, 595 irreducible k-points): 12 s on 4 vCPUs (Intel Xeon).", "Together these used 19 vCPU-minutes."]}}